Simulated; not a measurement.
{"formula": "Ag2Ti4O9", "space_group": "C2/m", "property": "point defect", "of": {"defect": "interstitial H"}, "method": {"name": "r²SCAN supercell at one k-point, searched from several starting structures in PBEsol, relaxed in VASP, given its energies by single points in our DFT code, corrected for its size, and set against HSE06's band edges", "program": "VASP 6.6.1 for the supercells' structures, with our DFT code for their energies, our DFT code for the band edges and the permittivity, and pydefect 0.10.1 for the correction", "known_error": "This sort of defect wasn't checked systematically, but donors' levels deeper than 0.1 eV were 0.4 eV from measured ones on average, and anion vacancies' 0.6 eV; formation energies were 0.5 eV off for Schottky and Frenkel pairs, nearly all in halides, and a like calculation of neutral oxygen vacancies was 0.8 eV off. All those tests but the oxygen vacancies' had VASP's energies for the supercells, and not our DFT code's. The cells weren't relaxed again in our DFT code, which would usually change the energies only slightly. A capture's relaxation and emission peak are more sensitive to that."}, "notes": ["Charges from +1 to −1 were calculated, in a supercell of 90 atoms whose images lie 10.4 Å apart. There, at one mean-value k-point, away from Γ, VASP relaxed 13 defect structures with PBEsol, and then, with r²SCAN, the best at each charge that the defect held. A relaxation stops, often at its first step in the second functional, once it is predicted to gain under 4 meV more in the first or 8 meV in the second, and that gain is counted. One that runs out of steps may have up to 50 meV left. The size correction (after Kumagai and Oba) uses a static permittivity of 14 to 24 by axis.", "The remaining notes are on the crystal's structure and ground state.", "r²SCAN puts Cu's and Ag's filled d levels too high, so such a compound's gap is typically 0.8 to 1.5 eV too narrow, and can close."], "caution": "Some of these results are doubtful; see the notes after them.", "values": {"host_band_gap_eV": 3.17, "stable_charges": [1, 0, -1], "transition_levels": [{"charges": "+1/0", "above_valence_band_eV": 2.54, "below_conduction_band_eV": 0.63, "kind": "electron localised at the defect"}, {"charges": "0/-1", "above_valence_band_eV": null, "below_conduction_band_eV": null}], "formation_energy_with_fermi_level_at_valence_band_top_eV": {"+1": -0.73, "0": 1.81, "-1": 4.5}, "formation_energy_with_fermi_level_in_mid_gap_eV": 0.85, "growth_for_these_energies": {"chemical_potentials_from_elements_at_0_K_eV": {"H": -1.42}, "in_equilibrium_with": ["the phases into which the crystal would decompose, in its place", "solid TiO₂ from the Materials Project", "solid Ag₃O from the Materials Project", "solid H₂O from the Materials Project"]}, "unpaired_electrons": {"+1": 0, "0": 1, "-1": 0}, "capture_of_a_carrier": {"charge_before": 0, "captures": "hole", "zero_phonon_line_eV": 2.54, "relaxation_energy_eV": 0.62, "mean_phonon_energy_meV": 91, "huang_rhys_factor": 6.8, "classical_barrier_to_nonradiative_capture_eV": 1.49, "emission_peak_if_radiative_eV": 1.92, "emission_width_at_300_K_eV": 0.58}}, "structure": {"cell": {"a": 17.57, "b": 3.721, "c": 12.132, "beta": 110.14}, "sites": [["Ag", "4i", 0.0187, 0, 0.3801], ["Ag", "4i", 0.0597, 0, 0.1585], ["Ti", "4i", 0.2564, 0, 0.8363], ["Ti", "4i", 0.3017, 0, 0.6086], ["Ti", "4i", 0.3454, 0, 0.3821], ["Ti", "4i", 0.3853, 0, 0.1445], ["O", "4i", 0.1439, 0, 0.8436], ["O", "4i", 0.1873, 0, 0.6332], ["O", "4i", 0.229, 0, 0.4209], ["O", "4i", 0.2709, 0, 0.2057], ["O", "4i", 0.3188, 0, 0.9817], ["O", "4i", 0.3437, 0, 0.7665], ["O", "4i", 0.3881, 0, 0.5509], ["O", "4i", 0.4306, 0, 0.3354], ["O", "4i", 0.4813, 0, 0.1366]], "relaxed_in": "r²SCAN", "starting_structure": "a calculated one from the Materials Cloud three-dimensional crystals database, as copied in the data set Massive Atomic Diversity"}, "ground_state": {"method": "r²SCAN", "program": "our DFT code", "energy_above_hull_meV_per_atom": 20, "magnetic_order": "none"}, "notes_on_the_results": {"notes": ["Aligned by the mean electrostatic potential, HSE06's valence-band top lies 0.68 eV below r²SCAN's, and its conduction-band bottom 0.56 eV above r²SCAN's, whose gap is 1.93 eV with the supercell's settings. Unless it is said below, a deep level stays put while those edges move, so its depth changes by that edge's shift.", "The formation energies and levels are from single points in our DFT code with r²SCAN, at the same k-point, on the structures that VASP relaxed: the perfect cell's and the defect's at charges of +1, 0 and −1, and also as the trapped electron distorts it. The elements' energies are our DFT code's too, as the chemical potentials are. The structures, the spins, the orbitals that decide which states count and the relaxation that follows a capture are VASP's. So are r²SCAN's own gap and band edges above, and the energy by which the perfect crystal traps a carrier, which therefore compares only roughly with the energies here.", "At the level (+1/0) the electron is localised on a single Ti (one with 6 O neighbours). Its energy is taken from the orbital that it fills, in the distorted cell with that orbital empty, since r²SCAN would spread it out, and moves with the conduction-band bottom from r²SCAN to HSE06. The level (0/−1) isn't settled, since if the localised electron comes out too deep, it comes out too near the conduction band. The crossing (+1/−1) doesn't depend on that, and lies 2.62 eV above the valence-band top.", "At a charge of +1, it has 1 O at 0.97 Å. At a charge of −1, it has 2 Ag at 1.86 to 1.89 Å and 1 Ti at 1.97 Å. At a charge of 0 the defect has the localised electron. 77% of its orbital is on one Ti, with 8% on another Ti nearby. The first Ti's 6 bonds to O, of 1.85 to 2.16 Å, lengthen by between 0.03 and 0.09 Å.", "By these energies the crystal can't form from O₂ at 1000 K and 1 bar (−1.10 eV for O), so, of the growths that its competing phases allow, the one that needs the least of that gas is taken, whether or not it is the best. These energies put the crystal 20 meV per atom above its competing phases of other formulas, which is within the functional's error, so it is taken as level with them, which narrows the chemical potentials' range or fixes them. From H₂ gas at 1000 K and 1 bar, whatever else that would form, H⁺ costs −1.44 eV with the Fermi level at the valence-band top.", "At a charge of 0 the defect can capture a hole from the valence-band top, which frees 2.54 eV. The atoms then move, by 1.4 amu^½ Å in mass-weighted distance, and give 0.62 eV to phonons, so the emission peaks at 1.92 eV. Of that relaxation, 0.23 eV is the correction for the cell's size, mostly for the ions' polarisation beyond it. The motion and its forces are only those within the cell. By the forces that set off that motion, the phonons' mean energy is 91 meV, and so the Huang–Rhys factor is 6.8. That makes the band 0.56 eV wide at half its height in the cold, and 0.58 eV at 300 K. The two states' parabolas cross 1.5 eV up, which is the classical barrier to capture without light. Any error in HSE06's gap passes into these energies. Stiff modes rule the phonons' mean energy, so the Huang–Rhys factor is a lower bound. The hole is taken from its band's edge, though by this method it first traps itself in this crystal, by 0.45 eV, which would lower the zero-phonon line by as much. In our tests in GaN, this method's emission peaks were 0.15 to 0.9 eV too low.", "By this method an electron also traps itself in the perfect crystal, by 0.26 eV, so no more than the rest of its depth binds it to the defect.", "These numbers aren't settled, and are only for information. Counted from the valence-band top, the runs put the level (0/−1) at 2.70 eV.", "Steam and hydrogen's other gaseous compounds are counted only as solids at 0 K, so in a crystal that hydrogen reduces easily the true formation energy is higher. With the Fermi level less than 0.73 eV above the valence-band top its energy is below zero, so it would form until it had pushed the Fermi level back.", "The charge 0 is stable by only 0.08 eV, which is within this method's error, so it may not be stable at all. Only its likeliest places were calculated, so a lower one may have been missed. Only the nearest neighbours are listed, so longer bonds may be left out. In such a compound of Ti, HSE06's gap may be too wide as well as too narrow, and the levels' depths err with it. The edges' error also passes into the formation energies of charged states, and of those with a shallow or localised carrier."]}, "run_times": {"this_property": ["Our DFT code, r²SCAN single point, 6 runs: from 19 s (30 atoms, 36 k-points) to 3.3 min (91 atoms, 1 k-point, spin-polarised) on 4 vCPUs (Intel Xeon), summing to 9.0 min.", "Our DFT code, HSE06 single point with band energies (30 atoms, 36 k-points, bands at 2 k-points): 6.9 min on 16 vCPUs (Intel Xeon).", "Our DFT code, r²SCAN single point with band energies (30 atoms, 60 k-points, bands at 4 k-points): 11 s on 16 vCPUs (Intel Xeon).", "Our DFT code, r²SCAN single point with band energies (30 atoms, 60 k-points, bands at 13 k-points): 1.8 min on 4 vCPUs (Intel Xeon).", "Our DFT code, r²SCAN DFPT Γ-point phonons, permittivity and Born charges with their ground state (30 atoms, 60 k-points, 80-point k-mesh for the field's response in a reduced basis): 2.3 h on 16 vCPUs (AMD EPYC).", "pydefect, finite-size charge corrections, 19 runs: 2 to 3 s each on 4 vCPUs, summing to 42 s.", "Its runs, timed or not, include those on the perfect crystal, and any on an element, but not those behind its hull of competing phases."]}}